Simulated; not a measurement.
{"formula": "PbZrO3", "space_group": "Pbam", "property": "a dopant's or impurity's charge states, levels and formation energy", "of": {"defect": "interstitial H"}, "series": ["Guests between the atoms in PbZrO3 (Pbam)", "H between the atoms in different crystals"], "results": {"r²SCAN": {"method": {"name": "r²SCAN supercell at one k-point, searched from several starting structures in PBEsol, corrected for its size, and set against HSE06's band edges, with the energies of the states that are stable or nearly so from a larger supercell of 160 atoms", "program": "VASP 6.6.1 for the supercells and the alignment of the band edges, and our DFT code for the host's permittivities, gap in HSE06 and competing phases, with our own scripts for the search, the relaxations and the size correction", "known_error": "As it's run here, 10 levels of interstitial hydrogen were 0.07 eV from measured ones on average, or 25% of their mean depth, and mostly too deep. The tests of the method as it's run here weren't blind: the calculation, and our rules for which values count, were refined after results on those cases had been seen, though nothing was fitted to them. With earlier builds and no larger supercell, a blind test passed our mark on hydrogen in eight semiconductors, whose depths were 0.07 eV from measured ones on average (17% of the mean depth). In wide gaps hydrogen came out deep where a shallow state is also seen. Formation energies were checked only for 8 interstitial 3d metals in Si, and were 0.43 eV (16%) from measured ones on average, and mostly too low.", "formation_energies": "They are VASP's, all lowered by 0.05 eV, which is our DFT code's difference from it on single points at a charge of +1, each with its own elements. That is because VASP's PAW files here are lighter."}, "values": {"host_band_gap_in_HSE06_eV": 3.85, "stable_charges": [1, -1], "further_charges_may_be_stable": true, "transition_levels": [{"charges": "+1/-1", "above_valence_band_eV": 2.94, "below_conduction_band_eV": 0.92}], "formation_energy_with_fermi_level_at_valence_band_top_eV": {"+1": -1.21, "-1": 4.66}, "formation_energy_with_fermi_level_in_mid_gap_eV": 0.72, "growth_for_these_energies": {"favours_the_defect": "most", "chemical_potentials_from_elements_at_0_K_eV": {"H": -0.71}, "in_equilibrium_with": ["H₂ gas at 1000 K and 1 bar"]}}, "bader_charges": {"method": "Bader's partition of r²SCAN's density in our DFT code, on VASP's structures and spins, in units of e. They are usually much smaller than formal charges.", "by_the_cell's_charge": {"+1": {"guest": 0.55, "nearest_neighbours": [{"element": "O", "count": 1, "mean_charge": -1.32, "in_the_perfect_crystal": -1.35}]}, "−1": {"guest": -0.54, "nearest_neighbours": [{"element": "Pb", "count": 2, "mean_charge": 1.33, "in_the_perfect_crystal": 1.37}, {"element": "Zr", "count": 2, "mean_charge": 2.63, "in_the_perfect_crystal": 2.67}, {"element": "O", "count": 3, "mean_charge": -1.33, "in_the_perfect_crystal": -1.35}]}, "−3": {"guest": -0.52, "nearest_neighbours": [{"element": "Pb", "count": 2, "mean_charge": 0.9, "in_the_perfect_crystal": 1.38}, {"element": "Zr", "count": 2, "mean_charge": 2.48, "in_the_perfect_crystal": 2.67}, {"element": "O", "count": 3, "mean_charge": -1.34, "in_the_perfect_crystal": -1.35}]}}}, "second_code": {"method": "Our DFT code repeated the stable states in r²SCAN as single points on VASP's structures and spins, with its own PAW files and its own energies of the elements. It then searched each for a lower electronic state, with the spin free and the atoms held. The structures, the band edges, any change in a larger supercell and any hydrogen-like estimate are taken from the first calculation, so those aren't checked.", "levels_above_valence_band": {"(+1/−1)": {"VASP_eV": 2.94, "dft_eV": 2.96, "difference_as_percent_of_the_gap": 0.5}}, "formation_energy_from_the_elements_in_mid_gap": {"VASP_eV": 0.05, "dft_eV": 0.01}, "search_by_charge": {"+1": "It found no state more than 0.05 eV lower.", "−1": "It found no state more than 0.05 eV lower.", "−3": "It found no state more than 0.05 eV lower."}}}, "HSE06": {"method": {"name": "HSE06 supercell at one k-point, with the atoms relaxed from where r²SCAN left them after a search in PBEsol, and corrected for its size, with r²SCAN's changes of energy in a larger supercell of 160 atoms", "program": "Our DFT code, after the semilocal runs in VASP 6.6.1, with our own scripts for the search, the relaxations and the size correction", "known_error": "As it's run here, 10 levels of interstitial hydrogen were 0.06 eV from measured ones on average, or 23% of their mean depth. The tests of the method as it's run here weren't blind: the calculation, and our rules for which values count, were refined after results on those cases had been seen, though nothing was fitted to them. With an earlier build of VASP, no larger supercell and the atoms held, a blind test passed our mark on hydrogen in eight semiconductors, whose depths were 0.09 eV from measured ones on average (20% of the mean depth). In wide gaps hydrogen came out deep where a shallow state is also seen."}, "values": {"host_band_gap_eV": 3.93, "stable_charges": [1, -1], "further_charges_may_be_stable": true, "transition_levels": [{"charges": "+1/-1", "above_valence_band_eV": 3.05, "below_conduction_band_eV": 0.88}]}}, "DD-RSH-CAM": {"method": {"name": "DD-RSH-CAM supercell at one k-point, with the atoms relaxed from where r²SCAN left them after a search in PBEsol, and corrected for its size, with r²SCAN's changes of energy in a larger supercell of 160 atoms", "program": "Our DFT code, after the semilocal runs in VASP 6.6.1, with our own scripts for the search, the relaxations and the size correction", "known_error": "As it's run here, 10 levels of interstitial hydrogen were 0.18 eV from measured ones on average, or 67% of their mean depth, and mostly too deep. We count that as a miss. The tests of the method as it's run here weren't blind: the calculation, and our rules for which values count, were refined after results on those cases had been seen, though nothing was fitted to them. With an earlier build of VASP, no larger supercell and the atoms held, a blind test passed our mark on hydrogen in eight semiconductors, whose depths were 0.13 eV from measured ones on average (29% of the mean depth). In wide gaps hydrogen came out deep where a shallow state is also seen."}, "values": {"stable_charges": null, "transition_levels": null}}}, "agreement": "The functionals r²SCAN and HSE06 agree that this defect can turn positive (a donor level) or negative (an acceptor level), and that it is stable at a charge of +1 and −1. A level counts here however deep it is, and needn't dope the crystal. Further charges may be stable in each. The defect has no settled list of charges in DD-RSH-CAM. The one level that can be compared is (+1/−1): r²SCAN and HSE06 put it 76% and 78% of the way up their gaps, and differ by 2% of the gap. Levels that aren't settled in DD-RSH-CAM are left out of this comparison, and may differ more. These results aren't independent: the hybrids start from r²SCAN's structures and spins, or from each other's, and try no other charge, and r²SCAN takes HSE06's band edges.", "formation_energy_from_the_elements_in_mid_gap": {"about": "The guest comes from its element at 0 K, and any atom that it replaces returns to its own, so no compound limits their chemical potentials. The Fermi level is in the middle of HSE06's gap, and each method has its own lowest charge there. The elements have r²SCAN's structures and magnetic orders in each method, but for weak moments and moves worth under 0.05 eV, and any change that r²SCAN found in a larger supercell is added in each. Unless it's noted otherwise, the r²SCAN and rev-vdW-DF2 values are VASP's, shifted by our DFT code's difference from it on single points in r²SCAN. The HSE06 value comes from the same code and supercells as its levels, with no dispersion forces. The rev-vdW-DF2 value comes from single points in VASP on r²SCAN's structures and spins, at each charge within 0.5 eV of the lowest in r²SCAN. HSE06's and rev-vdW-DF2's formation energies haven't been checked against measurements.", "r²SCAN": {"program": "VASP, shifted towards our DFT code", "charge": 1, "energy_eV": 0.01}, "HSE06": {"program": "our DFT code", "charge": 1, "energy_eV": -0.09, "by_charge_with_fermi_level_at_valence_band_top_eV": {"+1": -2.05, "−1": 4.04}}, "rev-vdW-DF2": {"program": "VASP, shifted towards our DFT code", "charge": 1, "energy_eV": 0.15}, "agreement": {"on_the_sign": "too near zero to tell", "spread_eV": 0.24}}, "explaining_quantities": {"about": "These are for the first supercell, and the charges that came out stable, except those whose energy is only an estimate. Each functional relaxes from the last one's structure, and stops once it's predicted to gain under 8 meV more (16 in r²SCAN, after its first step), so distances may be a few hundredths of an Å off its own minimum, or still the last one's. One k-point can split bonds that should be equal, by as much as 6% for a soft centre in a narrow gap, and so a splitting of that size doesn't show a real distortion. A guest's move off its site may be false too. Orbitals are Kohn–Sham ones at the supercell's one k-point, which misses the band edges, and count from that functional's own valence-band top with no correction for the cell's charge, so they aren't transition levels. The nearest atoms needn't all be bonded.", "host_band_edges_on_r²SCAN's_structure_with_the_mean_potentials_aligned": {"r²SCAN": {"valence_band_top_eV": 0.0, "conduction_band_bottom_eV": 3.27}, "HSE06": {"valence_band_top_eV": -0.44, "conduction_band_bottom_eV": 3.41}}, "host_static_permittivity_in_r²SCAN_principal_values": [45.6, 101.4, 156.6], "r²SCAN": {"moments_and_shares": "within VASP's atomic spheres", "by_charge": {"+1": {"nearest_atoms_Å": {"O": [0.97, 2.57, 2.57], "Zr": [2.58]}, "largest_move_of_a_host_atom_Å": 0.19, "the_cell's_moment_μB": 0, "highest_filled_orbital": {"eV": -0.23, "percent_on_the_guest": 0}, "lowest_empty_orbital": {"eV": 3.76, "percent_on_the_guest": 1}}, "-1": {"nearest_atoms_Å": {"O": [2.17, 2.38, 2.38], "Zr": [2.2, 2.21], "Pb": [2.23, 2.46]}, "largest_move_of_a_host_atom_Å": 0.55, "the_cell's_moment_μB": 0, "highest_filled_orbital": {"eV": 0.35, "percent_on_the_guest": 15}, "lowest_empty_orbital": {"eV": 3.76, "percent_on_the_guest": 0}}, "-3": {"is_settled": false, "nearest_atoms_Å": {"Pb": [2.04, 2.36], "Zr": [2.14, 2.15], "O": [2.27, 2.38, 2.38]}, "largest_move_of_a_host_atom_Å": 1.08, "the_cell's_moment_μB": 0, "highest_filled_orbital": {"eV": 2.44, "percent_on_the_guest": 1}, "lowest_empty_orbital": {"eV": 3.74, "percent_on_the_guest": 0}}}}, "HSE06": {"moments_and_shares": "Hirshfeld's and Voronoi's, in our DFT code", "by_charge": {"+1": {"nearest_atoms_Å": {"O": [0.96, 2.56, 2.56], "Zr": [2.56]}, "largest_move_of_a_host_atom_Å": 0.19, "the_cell's_moment_μB": 0, "highest_filled_orbital": {"eV": -0.31, "percent_on_the_guest": 0}, "lowest_empty_orbital": {"eV": 4.42, "percent_on_the_guest": 5}}, "-1": {"nearest_atoms_Å": {"O": [2.15, 2.38, 2.38], "Pb": [2.17, 2.48], "Zr": [2.21, 2.21]}, "largest_move_of_a_host_atom_Å": 0.56, "the_cell's_moment_μB": 0, "highest_filled_orbital": {"eV": 0.32, "percent_on_the_guest": 25}, "lowest_empty_orbital": {"eV": 4.43, "percent_on_the_guest": 5}}, "-3": {"is_settled": false, "nearest_atoms_Å": {"Pb": [2.01, 2.39], "Zr": [2.19, 2.2], "O": [2.29, 2.46, 2.46]}, "largest_move_of_a_host_atom_Å": 1.01, "the_cell's_moment_μB": 0, "highest_filled_orbital": {"eV": 2.71, "percent_on_the_guest": 9}, "lowest_empty_orbital": {"eV": 4.38, "percent_on_the_guest": 2}}}}, "DD-RSH-CAM": {"moments_and_shares": "Hirshfeld's and Voronoi's, in our DFT code", "by_charge": {"+1": {"is_settled": false, "nearest_atoms_Å": {"O": [0.95, 2.57], "Zr": [2.54, 2.54]}, "largest_move_of_a_host_atom_Å": 0.2, "the_cell's_moment_μB": 0, "highest_filled_orbital": {"eV": -0.41, "percent_on_the_guest": 0}, "lowest_empty_orbital": {"eV": 4.89, "percent_on_the_guest": 4}}, "-1": {"is_settled": false, "nearest_atoms_Å": {"Pb": [2.07, 2.52], "O": [2.14, 2.38, 2.38], "Zr": [2.22, 2.23]}, "largest_move_of_a_host_atom_Å": 0.68, "the_cell's_moment_μB": 0, "highest_filled_orbital": {"eV": 0.23, "percent_on_the_guest": 25}, "lowest_empty_orbital": {"eV": 4.92, "percent_on_the_guest": 2}}, "-3": {"is_settled": false, "nearest_atoms_Å": {"Pb": [2.02, 2.41], "Zr": [2.19, 2.2], "O": [2.27, 2.48, 2.49]}, "largest_move_of_a_host_atom_Å": 1.05, "the_cell's_moment_μB": 0, "highest_filled_orbital": {"eV": 2.93, "percent_on_the_guest": 9}, "lowest_empty_orbital": {"eV": 4.93, "percent_on_the_guest": 2}}}}}, "structure": {"host": {"relaxed_in": "r²SCAN", "relaxed_by": "our DFT code", "cell": {"a": 5.916, "b": 11.826, "c": 8.22}, "sites": [["Pb", "4g", 0.2027, 0.1301, 0], ["Pb", "4h", 0.1936, 0.1242, 0.5], ["Zr", "8i", 0.2397, 0.3762, 0.2504], ["O", "4e", 0, 0, 0.2963], ["O", "4f", 0, 0.5, 0.2687], ["O", "4g", 0.1987, 0.9032, 0], ["O", "4h", 0.2235, 0.8446, 0.5], ["O", "8i", 0.0328, 0.2382, 0.2205]], "starting_structure": "a measured one from the Crystallography Open Database"}, "defect_in_r²SCAN": {"supercell_vectors_Å": [[-5.916, 0.0, 8.22], [5.916, 0.0, 8.22], [0.0, 11.826, 0.0]], "the_16_nearest_atoms_from_the_guest_by_charge_Å": {"+1": [["O", -0.02, -0.02, -0.97], ["O", -1.65, 1.82, 0.74], ["O", 1.62, -1.86, 0.74], ["Zr", 1.54, -1.59, -1.33], ["Zr", -1.57, 1.56, -1.33], ["Pb", 1.91, 1.58, 0.8], ["O", -0.01, -0.01, 2.62], ["Pb", -1.93, -1.6, 0.78], ["O", 2.96, -0.03, -0.94], ["O", -2.99, -0.01, -0.94], ["Zr", -1.44, 1.45, 2.78], ["Zr", 1.41, -1.48, 2.77], ["O", -0.22, 3.08, -1.54], ["O", 0.19, -3.12, -1.54], ["O", 2.97, -0.02, 2.45], ["O", -2.99, -0.02, 2.45]], "-1": [["O", 1.6, 1.46, 0.0], ["Zr", 0.87, 0.73, 1.89], ["Zr", 0.87, 0.73, -1.89], ["Pb", 0.64, -2.13, 0.0], ["O", -0.3, -1.03, 2.13], ["O", -0.31, -1.02, -2.13], ["Pb", -2.35, 0.71, 0.0], ["O", -1.74, -2.37, 0.0], ["O", -0.59, 2.15, 2.05], ["O", -0.58, 2.15, -2.05], ["O", 2.58, -0.61, -1.69], ["O", 2.58, -0.6, 1.69], ["Zr", -2.11, -2.23, 2.08], ["Zr", -2.11, -2.23, -2.08], ["Pb", 3.76, 0.72, 0.0], ["O", -3.32, -0.58, 1.88]], "-3, not settled": [["Pb", -0.65, -1.93, 0.0], ["Zr", -0.57, 1.09, 1.76], ["Zr", -0.57, 1.08, -1.76], ["O", -1.48, 1.72, -0.01], ["Pb", 2.06, 1.15, 0.0], ["O", 1.17, -0.16, -2.07], ["O", 1.16, -0.17, 2.08], ["O", -1.88, -0.57, 1.86], ["O", -1.88, -0.57, -1.86], ["O", 2.29, -2.09, 0.0], ["O", 0.92, 2.65, 2.33], ["O", 0.92, 2.64, -2.33], ["Zr", 2.41, -1.86, 2.03], ["Zr", 2.41, -1.86, -2.04], ["O", 0.64, -3.12, -2.18], ["O", 0.64, -3.12, 2.18]]}}}, "notes": {"on all the methods": ["The perfect crystal gains by a distortion that a defect or a carrier set off in another calculation, so it is probably unstable at 0 K. These numbers count from the undistorted form, and a state whose cell has taken up that distortion comes out too low.", "Charges from +1 to −3 were calculated, in a supercell of 80 atoms whose images lie 10.1 Å apart. There, at one mean-value k-point, away from Γ, VASP relaxed 133 defect structures with PBEsol, and then, with r²SCAN, the best at each charge that the defect held. A relaxation stops, often at its first step in the second functional, once it is predicted to gain under 4 meV more in the first or 8 meV in the second (16 after its first step), and that gain is counted. One that runs out of steps may have up to 50 meV left. The size correction (after Kumagai and Oba) uses a static permittivity of 46 to 157 by axis. Of the structures in PBEsol, 48 began from random places, at charges of +1, −1, −2 and −3, and one of these came to no usable end. Where PBEsol left other forms near the best there, the lowest few were relaxed in r²SCAN too. Last, eight in PBEsol began from the best structure of a nearby charge. That stage found no clearly lower state that is counted. Since the first supercell's size can decide between close structures, five more of them, at charges of +1, −1 and −3, were relaxed in r²SCAN in a larger one too. Of those, three gave no usable energy. No clearly lower state came of that.", "Only its likeliest places and some random ones were calculated, so a lower one may have been missed.", "Every value leaves out spin–orbit coupling, which in r²SCAN narrows the host's gap by 0.29 eV (9%).", "The host was relaxed with its symmetry kept. On a coarser k-mesh that both codes took, VASP's gap with the supercell's PAW files differs from our DFT code's in HSE06 by +0.016 eV (+0.4%), and in DD-RSH-CAM by +0.048 eV (+1.1%). The conduction-band bottom is set by our DFT code's gap, so depths below it from VASP's cells would change by as much against VASP's own.", "DD-RSH-CAM's share of exact exchange comes from the electronic permittivity in r²SCAN, and wasn't made self-consistent. Fitted to the screening in the random-phase approximation on r²SCAN's bands, its inverse range is 1.36 Å⁻¹.", "The search can still miss a lower structure. In 91 settled defects of a random sample, twelve further random starting structures at each charge that they held lowered the least energy at some Fermi level by over 0.1 eV in 11, in r²SCAN's first supercell. The median of those falls was 0.4 eV (17% of the gap), and the largest 1.9 eV. Counting unstable charges too, 27 of 424 states fell by over 0.1 eV. This record's values include no such further random structures.", "To scale any error here, 0.1 eV is 2.6% of this crystal's gap in HSE06. The tests and other runs of ours that the methods' notes cite mostly used earlier builds of the programs."], "on r²SCAN": ["Aligned by the mean electrostatic potential, HSE06's valence-band top lies 0.45 eV below r²SCAN's, and its conduction-band bottom 0.14 eV above r²SCAN's, whose gap is 3.27 eV with the supercell's settings. Unless it is said below, a deep level stays put while those edges move, so its depth changes by that edge's shift.", "With r²SCAN, VASP also relaxed the states that are stable or nearly so in a larger supercell, of 160 atoms whose images lie 14.4 Å apart, and corrected them likewise. That changed their energies by 0.00 eV at +1, +0.01 eV at 0, +0.04 eV at −1, +0.06 eV at −2 and +0.06 eV at −3. The results include those changes, while the structures and the relaxation that follows a capture are the first cell's. Any other charge takes the change of the nearest one that was repeated. Counting from the valence-band top, the first cell alone gave (+1/−1) at 2.92 eV; (−1/−3) at 3.75 eV. Not all of that is settled.", "The level (+1/−1) takes more than one electron at once (negative U), and there the charge 0 lies 0.73 eV higher with its electron self-trapped (and its self-interaction taken out).", "At a charge of +1, it has 1 O at 0.97 Å. At a charge of −1, it has 3 O at 2.17 to 2.38 Å, 2 Zr at 2.20 Å and 2 Pb at 2.23 to 2.46 Å. At a charge of −3, it has 2 Pb at 2.04 to 2.36 Å, 2 Zr at 2.15 Å and 3 O at 2.27 to 2.38 Å, and one O atom has moved 1.1 Å away from it.", "The following capture's numbers are only for information, and aren't settled, since the energy of one of its two charges isn't. At a charge of −3 the defect can capture a hole from the valence-band top, which frees 3.59 eV. The atoms then rearrange, by 15.6 amu^½ Å in mass-weighted distance, and give 0.94 eV to phonons, so the emission peaks at 2.66 eV. Of that relaxation, 0.27 eV is the correction for the cell's size, mostly for the ions' polarisation beyond it. The motion and its forces are only those within the cell. An atom moves by 1.5 Å or more, even to the nearest copy of the final structure. Any error in HSE06's gap passes into these energies. So this capture's relaxation probably includes a step from one well to another, which one pair of parabolas doesn't describe, and no phonon energy, Huang–Rhys factor, barrier or width is given. This capture is at the level (−2/−3), 3.59 eV above the valence-band top and 0.26 eV below the conduction-band bottom. That isn't among the levels above, since the state at a charge of −2 misses being stable by 0.16 eV where it comes nearest. In that state, with one unpaired electron and 63% of the atoms' spin on one Pb and two Zr, it has 2 Zr at 2.14 Å, 2 Pb at 2.20 to 2.50 Å and 3 O at 2.20 to 2.50 Å.", "At a charge of −1 and −3 at least one starting structure didn't settle, or moved atoms too far out for this cell, and is left out. The search stops at a charge of −3, though the defect may have room for more electrons. So a level may be missing, and the formation energy too high where the Fermi level is high. Runs beyond it were made, but some didn't settle or moved atoms too far out for this cell.", "A charge more negative than −1 would be unusual for this defect, and isn't counted. Its last electrons may be trapped on the host's atoms beside it. Whether a charge more negative than −1 is stable isn't known, since that turns on an energy that this method can't give.", "These numbers aren't settled, and are only for information. With the Fermi level at the valence-band top, the formation energy came out at 8.58 eV at a charge of −2 and 12.17 eV at −3. Counted from the valence-band top, the runs put the level (−1/−3) at 3.75 eV.", "With the Fermi level at the valence-band top, the formation energy is 2.46 eV at a charge of 0. By these runs that charge is never stable.", "H₂ is taken as no richer than at 1000 K and 1 bar, and all else is at 0 K. With the Fermi level less than 1.21 eV above the valence-band top its energy is below zero, so it would form until it had pushed the Fermi level back.", "In such a compound of Pb, HSE06's gap may be too wide as well as too narrow, and the levels' depths err with it. The edges' error also passes into the formation energies of charged states, and of those with a shallow or localised carrier.", "The chemical potentials rest on energies at 0 K in r²SCAN, by our DFT code, of the elements, the host and any competing phases, each relaxed within its symmetry and searched for lower magnetic states in small cells. Those phases were picked from lists of known and predicted crystals by earlier calculations and learned potentials' estimates, so one may have been missed. Unmeasured cells that seem to be only the host with a little of the guest weren't counted.", "Between the charges −1 and −3 this H's Bader charge changes by only 0.02 e, so the carriers that make that difference probably lie mostly on the host's atoms.", "Only the nearest neighbours are listed, so longer bonds may be left out."], "on HSE06": ["Our DFT code then relaxed the perfect cell and six of the defect's structures in HSE06, on the same lattice. The perfect cell's atoms moved by up to 0.05 Å, which gained 0.08 eV, and the defect's structures were given the same moves beforehand. The valence-band top and the gap of 3.92 eV are HSE06's by our DFT code for the crystal's own cell, whose atoms were relaxed likewise, but on a k-mesh and with its symmetry kept. That widened the gap by 0.07 eV.", "The study in r²SCAN has these doubts. A charge more negative than −1 would be unusual for this defect, and isn't counted. Its last electrons may be trapped on the host's atoms beside it. Whether a charge more negative than −1 is stable isn't known, since that turns on an energy that this method can't give. The hybrid started only from its structures, so a level beside a charge of −3 isn't settled here either.", "At each structure's end our DFT code searched for a lower electronic state, with the net spin free. The atoms were held in that search, so it can miss a state that is lower only once they have moved. For the states that count it found none more than 0.03 eV lower.", "With r²SCAN, VASP also relaxed the states that are stable or nearly so in a larger supercell, of 160 atoms whose images lie 14.4 Å apart, and corrected them likewise. That changed their energies by 0.00 eV at +1, +0.01 eV at 0, +0.04 eV at −1, +0.06 eV at −2 and +0.06 eV at −3. HSE06 wasn't run in that cell, and its energies at those charges are given the same changes. Any other charge takes the change of the nearest one that was repeated.", "As the Fermi level rises through the gap, the defect's charge seems to go from +1 to −1, then −3. (+1/−1) lies 3.05 eV above the valence-band top and 0.88 eV below the conduction-band bottom. It takes more than one electron at once (negative U), and there the charge 0 lies 0.88 eV higher by a hydrogen-like estimate. (−1/−3) isn't settled, and came out 3.69 eV above the valence-band top and 0.23 eV below the conduction-band bottom. It takes more than one electron at once (negative U), and there the charge −2 lies 0.23 eV higher.", "Counting from the valence-band top, the study from r²SCAN's energies, in HSE06's gap of 3.85 eV on r²SCAN's structure, has (+1/−1) at 2.94 eV; (−1/−3) at 3.75 eV. Not all of that study's levels are settled.", "At a charge of +1, it has 1 O at 0.96 Å. At a charge of −1, it has 3 O at 2.15 to 2.38 Å, 2 Pb at 2.17 to 2.48 Å and 2 Zr at 2.21 Å. At a charge of −3, it has 2 Pb at 2.01 to 2.39 Å, 2 Zr at 2.20 Å and 2 O at 2.29 to 2.46 Å, and one O atom has moved 1.0 Å away from it.", "The defect's own relaxation in HSE06 gained 0.03 eV at +1, 0.03 eV at 0, 0.03 eV at −1, 0.05 eV at −2 and 0.23 eV at −3.", "From H₂ gas at 1000 K and 1 bar, whatever else that would form, H⁺ costs −1.34 eV with the Fermi level at the valence-band top.", "The following capture's numbers are only for information, and aren't settled, since one of its two states isn't counted as stable. At a charge of −3 the defect can capture a hole from the valence-band top, which frees 3.46 eV. The atoms then rearrange, by 19.1 amu^½ Å in mass-weighted distance, and give 0.81 eV to phonons, so the emission peaks at 2.65 eV. Of that relaxation, 0.27 eV is the correction for the cell's size, mostly for the ions' polarisation beyond it. The motion and its forces are only those within the cell. An atom moves by 1.5 Å or more, even to the nearest copy of the final structure. Any error in HSE06's gap passes into these energies. So this capture's relaxation may include a step from one well to another, which one pair of parabolas doesn't describe, and no phonon energy, Huang–Rhys factor, barrier or width is given. This capture is at the level (−2/−3), 3.46 eV above the valence-band top and 0.47 eV below the conduction-band bottom. That isn't among the levels above, since the state at a charge of −2 misses being stable by 0.23 eV where it comes nearest. In that state, with one unpaired electron and 58% of the atoms' spin on one Pb and two Zr, it has 2 Zr at 2.14 Å, 2 Pb at 2.17 to 2.47 Å and 3 O at 2.21 to 2.48 Å.", "At a charge of −1 and −3 at least one starting structure didn't settle, or moved atoms too far out for this cell, and is left out. That near the conduction-band bottom, and at so high a charge, (−1/−3) may not lie in the gap at all, given the error of the correction for the cell's size. The search stops at a charge of −3, though the defect may have room for more electrons. So a level may be missing where the Fermi level is high. Runs beyond it were made, but some didn't settle or moved atoms too far out for this cell.", "In such a compound of Pb, HSE06's gap may be too wide as well as too narrow, and the levels' depths err with it.", "Only the nearest neighbours are listed, so longer bonds may be left out."], "on DD-RSH-CAM": ["Our DFT code then relaxed the perfect cell and six of the defect's structures in DD-RSH-CAM, on the same lattice. The perfect cell's atoms moved by up to 0.17 Å, which gained 0.35 eV, and the defect's structures were given the same moves beforehand. The valence-band top and the gap of 4.42 eV are DD-RSH-CAM's by our DFT code for the crystal's own cell, whose atoms were relaxed likewise, but on a k-mesh and with its symmetry kept. That widened the gap by 0.08 eV. DD-RSH-CAM's share of exact exchange falls from 100% at short range to 18% at long range, which is the inverse of the crystal's electronic permittivity, and is half way between at 0.4 Å. Where a band edge is made of d levels whose shell isn't full, DD-RSH-CAM's gap can be far too wide: by 1 to 3 eV in the monoxides from MnO to NiO (Liu et al., 2020, J. Phys.: Condens. Matter 32, 015502). In our tests it is 0.7 eV too wide in TiO₂, whose shell is empty, and in LiCoO₂, whose cobalt has no moment, it is 6.5 eV where HSE06 gives 4.2.", "At each structure's end our DFT code searched for a lower electronic state, with the net spin free. The atoms were held in that search, so it can miss a state that is lower only once they have moved. For the states that count it found none more than 0.03 eV lower.", "With r²SCAN, VASP also relaxed the states that are stable or nearly so in a larger supercell, of 160 atoms whose images lie 14.4 Å apart, and corrected them likewise. That changed their energies by 0.00 eV at +1, +0.01 eV at 0, +0.04 eV at −1, +0.06 eV at −2 and +0.06 eV at −3. DD-RSH-CAM wasn't run in that cell, and its energies at those charges are given the same changes. Any other charge takes the change of the nearest one that was repeated.", "Its levels in DD-RSH-CAM aren't settled, since the perfect crystal itself gains 0.35 eV in that hybrid, on r²SCAN's lattice, by the distortion that the defect sets off.", "Counting from the valence-band top, the study from r²SCAN's energies, in HSE06's gap of 3.9 eV, has (+1/−1) at 2.94 eV; (−1/−3) at 3.75 eV. That puts (+1/−1) 0.92 eV and (−1/−3) 0.10 eV below HSE06's conduction-band bottom. Not all of that study's levels are settled.", "These further numbers aren't settled. By DD-RSH-CAM's own states, at +1, 0, −1, −2 and −3, (+1/−1) lies 0.99 eV below the conduction-band bottom, (−1/−3) lies 0.39 eV below the conduction-band bottom and (+1/0) lies 0.01 eV inside the conduction band."]}, "run_times": ["HSE06 single point, with a search for lower states, in our DFT code, 2 runs (80 to 81 atoms): 677 to 1,310 s each on 8 vCPUs (AMD EPYC, Intel Xeon).", "HSE06 relaxation, with a search for lower states, in our DFT code, 9 runs (80 to 81 atoms): 564 to 4,257 s each on 8 vCPUs (AMD EPYC, Intel Xeon).", "HSE06 band edges of the host in our DFT code (40 atoms): 43 s on 16 vCPUs (AMD EPYC).", "HSE06 relaxation of the host's own cell in our DFT code (40 atoms): 519 s on 8 vCPUs (Intel Xeon).", "HSE06 band edges of the host in our DFT code (40 atoms): 272 s on 8 vCPUs (Intel Xeon).", "DD-RSH-CAM single point, with a search for lower states, in our DFT code (80 atoms): 1,486 s on 8 vCPUs (Intel Xeon).", "DD-RSH-CAM relaxation, with a search for lower states, in our DFT code, 8 runs (80 to 81 atoms): 1,999 to 4,676 s each on 8 vCPUs (AMD EPYC, Intel Xeon).", "DD-RSH-CAM band edges of the host in our DFT code (40 atoms): 105 s on 16 vCPUs (AMD EPYC).", "DD-RSH-CAM relaxation of the host's own cell in our DFT code (40 atoms): 431 s on 8 vCPUs (AMD EPYC).", "DD-RSH-CAM band edges of the host in our DFT code (40 atoms): 444 s on 8 vCPUs (Intel Xeon).", "HSE06 single point of a reference in our DFT code (2 atoms): 5 s on 8 vCPUs (AMD EPYC).", "r²SCAN single point, with a search for lower states, in our DFT code, 4 runs (80 to 81 atoms): 59 to 159 s each on 8 vCPUs (AMD EPYC, Intel Xeon).", "r²SCAN single point of a reference in our DFT code (2 atoms): 4 s on 8 vCPUs (AMD EPYC).", "G₀W₀ of the host in our DFT code (40 atoms): 79 s on 16 vCPUs (AMD EPYC).", "G₀W₀ of a doped supercell in our DFT code, 2 runs (81 atoms): 304 to 341 s each on 16 vCPUs (AMD EPYC)."]}